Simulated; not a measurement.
{"formula": "MgNb2V2O8", "space_group": "C2", "property": "altermagnetism and spin splitting", "method": {"name": "r²SCAN+U (U = 1 eV on V)", "program": "dft", "known_error": "Its classing of a given order agreed with a second analysis for all 137 antiferromagnets in our tests, so it is as sure as the calculated order and structure."}, "notes": ["The remaining notes are on the crystal's structure and ground state.", "In our tests on oxides, the gap in r²SCAN with a U missed measured ones by 0.5 eV on average, and was about as often too wide as too narrow.", "r²SCAN+U can choose the wrong magnetic order, or give one to a crystal that really has none."], "structure": {"cell": {"a": 6.096, "b": 13.91, "c": 4.903, "beta": 126.67}, "sites": [["Mg", "2a", 0, 0, 0], ["Nb", "2a", 0, 0.6714, 0], ["Nb", "2b", 0, 0.8417, 0.5], ["V", "2a", 0, 0.2009, 0], ["V", "2b", 0, 0.3255, 0.5], ["O", "4c", 0.2005, 0.9256, 0.4281], ["O", "4c", 0.231, 0.7211, 0.4686], ["O", "4c", 0.2479, 0.5938, 0.9977], ["O", "4c", 0.2391, 0.8, 0.976]], "relaxed_in": "r²SCAN+U (U = 1 eV on V)", "starting_structure": "a calculated one from the Materials Project"}, "values": {"is_altermagnet": false, "largest_spin_moment_within_a_sphere_μB": 2.12}, "ground_state": {"method": "r²SCAN+U", "program": "dft", "energy_above_hull_meV_per_atom": 72, "magnetic_order": "antiferromagnetic"}, "notes_on_the_results": {"notes": ["In the calculated order, spins are opposed in all of the V1–V2 pairs at 3.00 Å. An element's sites are numbered as they come in the structure. The real crystal's pattern can be another.", "It isn't an altermagnet, since a translation takes one spin's atoms to the other's, which makes the two spins' bands the same at every k-point. None of the orders that were searched is one."]}}